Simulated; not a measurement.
{"formula": "SrCaAgZn", "space_group": "F-43m", "property": "orbital make-up of the electronic states", "method": {"name": "r²SCAN, with Löwdin's projections of the states", "program": "our DFT code", "known_error": "In our tests on 61 crystals, our DFT code and VASP agreed within 0.05 eV on a centre and 1 point on a share nine times in ten, but another choice of orbitals often changes a share by 10 to 60% of itself, and typically moves a centre by 0.1 eV, or by 0.3 for an early metal's d and 0.7 for a metal's p."}, "notes": ["Our DFT code projects the states on free atoms' orbitals, made orthogonal by Löwdin's method, and our own script averages over energy, so counts and shares are approximate.", "A shell's centre is the mean energy of the middle 80% of its filled states, over all its element's atoms, and its marks are the means around their 10% and 90% points. Its count includes its share of the bonds, so a formally empty shell has one too.", "In our tests against measurement (in arXiv:1505.05245 and arXiv:2007.11150), r²SCAN put the d states of Zn and Cd 1.6 to 3.2 eV too high.", "Energies are from the Fermi level, and states are counted down to −12 eV, or −17 for Zn 3d. A shell may have gaps between its marks, so its centre is a mean and needn't be a level. Weight in a distant band can pull a mark far out, and the centre too.", "Densities of states are of both spins, and are converged to about 5%, except beside narrow peaks and in dips. Those at the Fermi level are averaged over about 0.1 eV, so beside a steep edge they take in its tail.", "The empty d shells of Sr and Ca are projected on for the shares, and not for the counts.", "The d shells of Sr and Ca are wide enough to take in part of the neighbours' states, so their weight at the Fermi level can be too high."], "caution": "Some of these results are doubtful; see the notes after them.", "values": {"filled_shells": {"Ag 4d": {"electrons_per_atom": 9.9, "centre_eV": -4.8, "lower_mark_eV": -5.0, "upper_mark_eV": -4.6}, "Zn 3d": {"electrons_per_atom": 10.0, "centre_eV": -7.24, "lower_mark_eV": -7.3, "upper_mark_eV": -7.2}}, "states_at_the_fermi_level_per_eV_per_atom": 0.8, "mean_states_per_eV_per_atom_in_ranges_from_the_fermi_level": {"−1.5 to 0 eV": 0.47, "−0.3 to 0 eV": 0.87, "0 to 0.3 eV": 0.67, "0 to 1.5 eV": 0.55}, "shares_at_the_fermi_level_percent": {"Sr 4d": 32, "Ca 3d": 23, "Ag 4d": 1, "the rest": 43}, "states_at_the_fermi_level_per_eV_per_atom_of_its_element": {"Sr 4d": 1.04, "Ca 3d": 0.73, "Ag 4d": 0.044, "Zn 3d": 0.006}}, "structure": {"cell": {"a": 7.575}, "sites": [["Sr", "4a", 0, 0, 0], ["Ca", "4b", 0.5, 0.5, 0.5], ["Ag", "4c", 0.25, 0.25, 0.25], ["Zn", "4d", 0.75, 0.75, 0.75]], "relaxed_in": "r²SCAN", "starting_structure": "a calculated one from the Alexandria database"}, "ground_state": {"method": "r²SCAN", "program": "our DFT code", "energy_above_hull_meV_per_atom": 79, "magnetic_order": "none"}, "notes_on_the_results": {"notes": ["Within 1.5 eV of the Fermi level the density of states, per eV and atom and averaged over about 0.1 eV, is highest (0.87) at −0.15 eV. It stays above half of that from −0.58 to +1.03 eV. Within 1.5 eV of the Fermi level it is lowest (0.19) at the lower end of that range.", "The rest of the states lies in shells that aren't named, such as most elements' outer s, or in no orbital, as between the atoms. At the Fermi level it is so large that the named shells are a poor description. Most metals' empty p shells aren't projected on, so their neighbours' counts and shares take in part of that weight."]}, "run_times": {"this_property": ["Our DFT code, r²SCAN single point with density of states, 2 runs (4 atoms, 8×8×8 k-mesh, 15×15×15 k-mesh for the density of states): 22 s each on 4 vCPUs (Intel Xeon).", "Of these, the runs added for the analysis of the shells (methods run: r²SCAN) used 88 vCPU-seconds.", "Of these, the runs added for the analysis of the Fermi level (methods run: r²SCAN) used 88 vCPU-seconds.", "A calculation may also rest on runs that weren't added for it."]}}